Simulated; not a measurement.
{"material": "amorphous Co₆₁Fe₂₃P₁₆", "nominal_atomic_percent": {"Co": 61.0, "Fe": 23.0, "P": 16.0}, "how_its_cells_were_made": "The learned potential PET-OMat-S 1.0 cooled 4 melts of about 100 atoms (starting temperature 1600 to 1800 K) at 18 to 20 K/ps, with its pressure corrected to DFT's, to 45% of their starting temperature, and then to 300 K in a few ps. VASP, in r²SCAN at one k-point, with collinear spin from a ferromagnetic start, then relaxed each glass's atoms and volume at 0 K. So fast a quench leaves more disorder than a real glass has, and the composition may really crystallise or unmix.", "cell": "Number 1 of 4. One cell's values scatter about the glass's.", "atoms_in_the_cell": {"Co": 60, "Fe": 23, "P": 16}, "structure": {"method": "A learned potential's quench, relaxed in r²SCAN by VASP.", "cubic_cell_side_angstrom": 10.366, "positions_angstrom": {"Co": [[2.13, 7.32, 8.43], [3.78, 6.05, 2.31], [4.17, 6.44, 7.15], [10.05, 3.43, 4.16], [2.33, 8.23, 6.34], [8.42, 2.12, 9.85], [3.91, 4.3, 3.85], [0.52, 3.03, 9.46], [7.67, 3.22, 3.66], [9.24, 5.86, 6.5], [9.82, 2.58, 1.76], [6.58, 1.69, 5.3], [2.71, 0.0, 7.1], [6.69, 9.28, 2.07], [4.64, 8.64, 5.71], [6.77, 9.18, 7.87], [0.64, 4.77, 1.28], [8.71, 4.34, 8.55], [8.16, 10.1, 9.98], [8.79, 1.09, 4.32], [5.95, 6.99, 8.87], [6.75, 9.68, 5.11], [0.61, 0.91, 3.3], [4.99, 4.49, 0.85], [5.65, 6.96, 1.07], [1.62, 5.3, 3.57], [0.49, 7.44, 4.8], [3.19, 3.0, 9.73], [3.93, 10.22, 1.68], [6.99, 2.38, 7.58], [5.88, 3.84, 5.39], [1.53, 7.07, 0.52], [7.7, 7.02, 2.27], [7.25, 3.23, 1.34], [0.23, 9.8, 5.6], [8.79, 4.94, 2.46], [8.36, 6.91, 8.35], [3.09, 1.78, 3.29], [6.23, 5.06, 2.73], [0.2, 7.83, 7.24], [8.39, 0.47, 6.52], [4.14, 2.1, 5.4], [1.96, 3.44, 5.17], [9.33, 6.43, 0.3], [3.79, 6.54, 9.85], [5.41, 2.7, 2.91], [4.85, 0.23, 3.95], [0.12, 0.48, 8.07], [2.93, 3.83, 1.73], [0.08, 1.83, 5.93], [8.38, 3.45, 5.97], [3.16, 6.82, 4.7], [4.22, 0.85, 9.19], [5.38, 9.16, 10.2], [4.67, 3.27, 7.58], [8.57, 8.28, 6.02], [1.4, 9.45, 1.42], [8.74, 8.99, 3.74], [2.26, 7.77, 2.87], [7.6, 5.47, 4.72]], "Fe": [[9.36, 8.83, 1.45], [5.29, 6.09, 4.79], [2.52, 9.39, 9.75], [8.56, 0.72, 1.85], [4.83, 8.17, 3.24], [0.29, 3.97, 6.96], [6.78, 4.94, 7.31], [6.19, 1.04, 0.89], [0.06, 6.86, 2.44], [2.54, 4.72, 8.08], [5.91, 2.92, 9.66], [7.15, 5.37, 10.34], [2.72, 9.63, 4.3], [0.34, 5.76, 8.82], [7.54, 7.95, 10.33], [4.28, 8.65, 8.08], [0.02, 8.4, 9.64], [6.52, 7.25, 6.58], [1.99, 1.45, 1.12], [5.24, 0.54, 6.88], [1.52, 5.91, 6.28], [2.41, 2.41, 7.33], [10.35, 0.61, 0.21]], "P": [[2.27, 4.98, 10.32], [9.84, 5.55, 4.38], [4.24, 2.12, 1.12], [6.81, 0.96, 3.19], [8.98, 9.22, 8.02], [6.97, 7.66, 4.26], [9.23, 2.26, 7.77], [1.31, 3.11, 2.85], [9.17, 4.11, 0.33], [6.43, 0.72, 8.98], [5.07, 4.96, 8.99], [1.96, 1.15, 9.16], [3.57, 8.12, 1.07], [3.68, 4.53, 6.0], [0.49, 9.11, 3.39], [2.01, 1.18, 5.24]]}}, "density": {"method": "The volume that VASP's r²SCAN gave after the learned potential's quench.", "known_error": "Against 31 measured amorphous metals it was 3% high on average, and its root-mean-square error in a change was 9%.", "g_per_cm3": 7.92}}